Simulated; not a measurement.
{"material": "amorphous Ge₃₈Se₅₇S₅", "family": "selector and phase-change alloys", "design": {"base": "Se", "second": "Ge", "second_percent": 38, "third": "S", "third_percent": 5, "fourth": null, "fourth_percent": 0}, "nominal_atomic_percent": {"Ge": 38.0, "S": 5.0, "Se": 57.0}, "method": "A learned potential (a NEP) cooled 6 melts of about 100 atoms (starting temperature 1200 K) at 0.7 K/ps, under 0.3 GPa, and another, PET-MAD, annealed them. r²SCAN+rVV10 then relaxed each glass's atoms and volume at 0 K. The melts were cooled under a load, which was chosen to bring six trial glasses near their measured densities. So fast a quench leaves more disorder than a real glass has, and the composition may really crystallise or unmix. VASP then calculated the cells in r²SCAN+rVV10 at one k-point, without spin. A cell counts as relaxed if no force is over 0.15 eV/Å. A learned potential proposes how the ions follow a strain or a field, and directions in which it slides are pinned. That can leave one cell's modulus a fifth too high. The moduli are Voigt's averages, an upper bound. Neighbours are counted within 0.4 Å of the sum of their covalent radii but not across four-membered rings, and their means are over the atoms. The mean bond length averages each kind of bond's median. The formation energy is from the elements' crystals and molecules, whose runs had their own cutoff and k-meshes, with no correction. The electrons' responses are plain r²SCAN's. The spectrum is of independent electrons on a finer mesh, with the empty bands raised by HSE06's shift. Tauc's line is fitted where α is 100,000 to 400,000 per cm. The index is at 1550 nm, from that spectrum alone. The index leaves out the defects' absorption, below the Tauc gap or under 0.25 eV in r²SCAN. A nearly gapless cell's index can be a fifth from the others'.", "check_against_measurements": {"summary": "Against measurements on chalcogenide films and glasses, this method's mean error, and its root-mean-square error in a change, were: density 3% low and 4% (32 cases, and 1 with no value); Young's modulus 14% low and 20% (32 cases); index 7% high and 11% (18 cases); dielectric constant κ 4% high and 24% (8 cases, and 2 with no value); Tauc gap 22% low and 29% (27 cases). Over amorphous materials of all sorts, they were 1% high and 2% for 50 bond lengths, and 1% high and 13% for 53 coordination numbers. Between like materials the Tauc gap did no better than predicting no change. There were too few cases to judge dielectric constant κ. No formation energy or thermal conductivity was compared.", "properties": {"density": {"bar": "met", "least_change_taken_as_resolved": "10%"}, "Young's modulus": {"bar": "missed, with an error in a change of 20%, against a bar of 13% and 44% for predicting no change", "least_change_taken_as_resolved": "22%"}, "refractive index": {"bar": "missed, with an error in a change of 11%, against a bar of 3.5% and 22% for predicting no change", "least_change_taken_as_resolved": "13%"}, "mean bond length": {"bar": "missed, with an error in a change of 2.7% among films, against a bar of 2% and 22% for predicting no change", "least_change_taken_as_resolved": "4%"}, "mean coordination number": {"bar": "missed, with an error in a change of 13% (15% among films), against a bar of 10% and 69% for predicting no change", "least_change_taken_as_resolved": "17%"}}, "failed": {"Tauc gap, between like materials": "an error in a change of 29%, against a bar of 9% and 24% for predicting no change"}}, "remarks": ["Tauc's line is fitted to the cells' mean r²SCAN spectrum of independent electrons, raised by that much, where α is 100,000 to 400,000 cm⁻¹."], "density_g_per_cm3": {"mean": 4.242, "standard_error": 0.032, "cells": 6}, "youngs_modulus_gpa": {"mean": 20.223, "standard_error": 0.528, "cells": 6}, "refractive_index": {"mean": 2.68, "standard_error": 0.021, "cells": 4}, "static_dielectric_constant": {"mean": 11.06, "standard_error": 0.404, "cells": 4}, "tauc_gap_ev": {"mean": 1.408, "standard_error": 0.022, "cells": 4}, "mean_coordination": {"mean": 2.743, "standard_error": 0.013, "cells": 6}, "mean_bond_length_angstrom": {"mean": 2.383, "standard_error": 0.003, "cells": 6}, "formation_energy_ev_per_atom": {"mean": -0.196, "standard_error": 0.004, "cells": 6}, "reuss_lower_bound_on_youngs_modulus_gpa": 18.067, "neighbours": {"Ge": {"Ge": {"number": 0.211, "median_distance_angstrom": 2.517}, "S": {"number": 0.276, "median_distance_angstrom": 2.247}, "Se": {"number": 3.224, "median_distance_angstrom": 2.391}}, "S": {"Ge": {"number": 2.1, "median_distance_angstrom": 2.247}}, "Se": {"Ge": {"number": 2.149, "median_distance_angstrom": 2.391}}}, "spectrum": {"note": "Near and below the gap it includes the defect states that so fast a quench leaves.", "photon_energy_ev": [0.4, 0.9, 1.4, 1.9, 2.4, 2.9, 3.4, 3.9, 4.4], "epsilon_2": [0.0, 0.003, 0.709, 1.458, 2.644, 4.438, 5.336, 6.455, 7.306]}, "notes_on_the_results": {"remarks": ["HSE06's highest filled and lowest empty levels at Γ, which may be a defect's, lie 1.38, 1.05, 1.36, 1.50 eV apart in the cells. It puts the six levels on each side of the gap 0.50 eV further apart, on average, than r²SCAN does.", "The cells' own indices are 2.635, 2.687, 2.735, 2.661, and those cells' mean density is 4.261 g/cm³."]}, "run_times": ["melt and quench on a learned NEP in LAMMPS, and an anneal on PET-MAD-S 1.6, 6 runs (100 atoms): 1,084 to 1,241 s each on 4 vCPUs (AMD EPYC).", "r²SCAN+rVV10 relaxation in VASP, 6 runs (100 atoms): 695 to 1,880 s each on 16 vCPUs (AMD EPYC, Intel Xeon).", "r²SCAN response to a field in VASP, 4 runs (100 atoms): 1,166 to 2,635 s each on 16 vCPUs (AMD EPYC, Intel Xeon).", "r²SCAN+rVV10 force constants in VASP, 4 runs (100 atoms): 455 to 734 s each on 16 vCPUs (AMD EPYC, Intel Xeon).", "r²SCAN+rVV10 elastic constants in VASP, 6 runs (100 atoms): 869 to 1,603 s each on 16 vCPUs (AMD EPYC, Intel Xeon).", "HSE06 levels in VASP, 4 runs (100 atoms): 156 to 237 s each on 16 vCPUs (AMD EPYC, Intel Xeon).", "r²SCAN optical spectrum in VASP, 4 runs (100 atoms): 372 to 556 s each on 16 vCPUs (AMD EPYC, Intel Xeon)."]}